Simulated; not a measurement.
{"material": "amorphous Hf₀.₇Be₀.₃O₁.₇ on 4H-SiC", "family": "amorphous insulators on GaN and silicon carbide", "design": {"channel": "4H-SiC", "host": "Hf", "guest": "Be", "share": 0.3, "nitrogen": 0}, "what": "one cell of amorphous Hf₀.₇Be₀.₃O₁.₇", "formula": "Be12Hf28O68", "method": "Quenched from the melt with the learned potential PET-MAD, which also gave the vibrations, and relaxed with its cell in r²SCAN (our DFT code). The gap with vibrations is from one snapshot, so its difference from the gap at rest is noisy. A gap is at Γ. It passes over one filled level for every 20 anions, and up to as many empty ones that are spread over fewer than ten atoms. The optical permittivity is from r²SCAN in VASP.", "check_against_measurements": {"summary": "Barriers for holes were compared with 18 photoemission values from three groups, mostly of simple oxides on GaN. A change of insulator within one group's values was 0.63 eV off, against 1.03 eV for predicting no change, but among the metal oxides alone it was hardly better than predicting no change. Barriers for electrons failed the same check (1.6 eV off, no better than no change), and oxynitrides, the interface's own dipole and the other properties are unchecked.", "properties": {"barrier for holes": {"bar": "missed, with an error in a change of 0.63 eV, where 0.5 was allowed and predicting no change gives 1.03", "least_change_taken_as_resolved": "0.65 eV"}}, "failed": {"barrier for electrons": "an error in a change of 1.63 eV, against a bar of 0.50 and 1.60 for predicting no change"}}, "known_limit": "Against 12 measured cases on GaN and SiC, ten of this method's conduction edges were within about 0.8 eV, as often high as low. MgO's was about 3 eV too low, and that of an oxide of Al and Ti 1.5 eV too high. So a change in the barrier for electrons between insulators was no better than predicting none.", "caveats": ["By our own rule, a cell is partly crystallised if its cations' strongest Bragg peak is over half a perfect crystal's. Glassy ones have 0.15 to 0.4 of it, and some lie between.", "The hybrid's gaps of these glasses can miss those of real films by about 2 eV either way. Silica's is 9.9 eV against a measured 8.9 (Afanas'ev and Stesmans, 2000), and MgO's barriers on GaN are 2.3 eV for holes and 0.1 for electrons, against a measured 1.2 and 2.8 (Supardan and colleagues, 2019)."], "quench_ps": 13.8, "partly_crystallised": false, "density_g_cm3": 7.532, "optical_permittivity_zz": 3.749, "gap_ev": {"r2scan": 4.515, "hse06": 5.614, "dielectric_dependent_pbe0": 6.54, "dielectric_dependent_pbe0_with_vibrations": 6.62}, "cations": {"Be": {"anions_around": 3.5, "median_bond_angstrom": 1.595}, "Hf": {"anions_around": 6.429, "median_bond_angstrom": 2.105}}, "largest_force_left_ev_angstrom": 0.05, "structure_from_learned_potential": {"lattice_angstrom": [[11.104, 0.0, 0.0], [0.0, 11.104, 0.0], [0.0, 0.0, 11.104]], "sites_fractional": [["O", 0.1344, 0.6736, 0.4793], ["O", 0.3075, 0.9221, 0.7948], ["Be", 0.2289, 0.9937, 0.7046], ["O", 0.6781, 0.781, 0.5071], ["O", 0.1389, 0.7019, 0.7461], ["O", 0.8012, 0.1053, 0.1497], ["O", 0.152, 0.9059, 0.3582], ["O", 0.1436, 0.9668, 0.6036], ["O", 0.5266, 0.1387, 0.3793], ["Hf", 0.3442, 0.179, 0.3637], ["O", 0.0652, 0.3177, 0.2769], ["Hf", 0.0569, 0.2801, 0.4621], ["O", 0.8235, 0.6061, 0.6027], ["Hf", 0.5027, 0.6544, 0.0485], ["O", 0.3884, 0.1943, 0.539], ["Hf", 0.9146, 0.2378, 0.2001], ["O", 0.9023, 0.405, 0.4761], ["Hf", 0.713, 0.4022, 0.4242], ["Hf", 0.0461, 0.1909, 0.7542], ["O", 0.5535, 0.8151, 0.1603], ["O", 0.3659, 0.4344, 0.6173], ["O", 0.2166, 0.7161, 0.9657], ["Hf", 0.3341, 0.2603, 0.702], ["Hf", 0.9453, 0.6873, 0.7229], ["Hf", 0.245, 0.7449, 0.3555], ["Be", 0.2813, 0.0374, 0.8979], ["O", 0.1364, 0.448, 0.4541], ["O", 0.5683, 0.5904, 0.5617], ["Hf", 0.5549, 0.0942, 0.5689], ["O", 0.153, 0.6682, 0.2066], ["Hf", 0.0023, 0.418, 0.9529], ["Hf", 0.1623, 0.9902, 0.1937], ["Hf", 0.4362, 0.9509, 0.1053], ["Be", 0.0014, 0.9566, 0.6281], ["Be", 0.4853, 0.4777, 0.5511], ["O", 0.7335, 0.0723, 0.4856], ["O", 0.2251, 0.1176, 0.7776], ["O", 0.6548, 0.9438, 0.9342], ["O", 0.5269, 0.4111, 0.4252], ["Be", 0.8759, 0.1241, 0.4985], ["O", 0.7063, 0.3592, 0.6014], ["O", 0.9089, 0.1846, 0.375], ["Hf", 0.3386, 0.7388, 0.8115], ["Be", 0.115, 0.0004, 0.4663], ["O", 0.3062, 0.5636, 0.3339], ["O", 0.918, 0.7502, 0.3701], ["O", 0.8892, 0.5388, 0.8324], ["Be", 0.7035, 0.6356, 0.5202], ["Be", 0.1945, 0.7585, 0.0968], ["O", 0.0558, 0.8477, 0.1123], ["Hf", 0.819, 0.8806, 0.452], ["O", 0.1699, 0.1321, 0.4131], ["O", 0.415, 0.0486, 0.9557], ["Hf", 0.5119, 0.9672, 0.8201], ["O", 0.5433, 0.615, 0.2372], ["O", 0.0854, 0.2428, 0.931], ["O", 0.6517, 0.5895, 0.9929], ["O", 0.7262, 0.293, 0.2821], ["Hf", 0.8081, 0.6532, 0.9584], ["Hf", 0.9638, 0.6985, 0.1937], ["O", 0.4047, 0.4985, 0.0972], ["O", 0.0196, 0.5332, 0.6345], ["O", 0.4409, 0.8135, 0.9646], ["O", 0.2885, 0.8415, 0.1679], ["O", 0.6679, 0.005, 0.7104], ["O", 0.7557, 0.569, 0.3985], ["Hf", 0.6866, 0.112, 0.3019], ["Be", 0.5218, 0.7448, 0.2788], ["O", 0.1558, 0.2824, 0.6327], ["O", 0.504, 0.7991, 0.7424], ["O", 0.1588, 0.4414, 0.0643], ["O", 0.3167, 0.3326, 0.2784], ["O", 0.9599, 0.002, 0.4934], ["Hf", 0.158, 0.4677, 0.2518], ["O", 0.988, 0.7756, 0.8943], ["Be", 0.9819, 0.876, 0.9931], ["Be", 0.1134, 0.7226, 0.881], ["O", 0.9265, 0.3214, 0.8047], ["Hf", 0.208, 0.5425, 0.6229], ["O", 0.3385, 0.6801, 0.6289], ["Hf", 0.8637, 0.4122, 0.6632], ["O", 0.1874, 0.0265, 0.0034], ["O", 0.4267, 0.7698, 0.3836], ["O", 0.9346, 0.2203, 0.5986], ["O", 0.7558, 0.9327, 0.2936], ["Hf", 0.4976, 0.7629, 0.564], ["O", 0.0483, 0.1224, 0.1443], ["O", 0.3292, 0.062, 0.2215], ["Hf", 0.9612, 0.5801, 0.4553], ["O", 0.9547, 0.5869, 0.0489], ["O", 0.8152, 0.7694, 0.105], ["O", 0.4746, 0.1294, 0.7322], ["O", 0.5833, 0.0427, 0.1626], ["Hf", 0.3032, 0.4557, 0.9403], ["O", 0.3723, 0.3165, 0.8677], ["O", 0.1867, 0.4794, 0.8039], ["Be", 0.1063, 0.1392, 0.017], ["O", 0.8779, 0.9632, 0.9736], ["O", 0.9058, 0.844, 0.6379], ["Hf", 0.4418, 0.4729, 0.2762], ["O", 0.4146, 0.5913, 0.8876], ["O", 0.7802, 0.7554, 0.8118], ["O", 0.9869, 0.539, 0.2813], ["Hf", 0.7365, 0.942, 0.0995], ["O", 0.4767, 0.9455, 0.5508], ["O", 0.8933, 0.3534, 0.0674], ["Hf", 0.8055, 0.9354, 0.8029], ["O", 0.9596, 0.0309, 0.7498]]}, "structure_after_r2scan": {"lattice_angstrom": [[10.938, -0.052, -0.059], [-0.052, 11.306, -0.031], [-0.059, -0.031, 11.043]], "sites_fractional": [["O", 0.1312, 0.6717, 0.4806], ["O", 0.3067, 0.9232, 0.7955], ["Be", 0.2311, 0.9967, 0.705], ["O", 0.6761, 0.7761, 0.4977], ["O", 0.1417, 0.6992, 0.7499], ["O", 0.8024, 0.1059, 0.1445], ["O", 0.1526, 0.9052, 0.3602], ["O", 0.1455, 0.97, 0.6023], ["O", 0.5305, 0.1407, 0.3789], ["Hf", 0.3463, 0.1834, 0.3611], ["O", 0.0607, 0.3204, 0.2794], ["Hf", 0.0548, 0.2789, 0.4631], ["O", 0.8216, 0.6102, 0.5991], ["Hf", 0.4989, 0.6589, 0.0535], ["O", 0.3892, 0.1933, 0.5382], ["Hf", 0.9129, 0.2402, 0.1934], ["O", 0.9012, 0.4027, 0.4835], ["Hf", 0.7139, 0.3946, 0.4231], ["Hf", 0.0458, 0.191, 0.7513], ["O", 0.5539, 0.816, 0.164], ["O", 0.367, 0.4334, 0.6214], ["O", 0.2179, 0.719, 0.971], ["Hf", 0.3391, 0.2584, 0.7031], ["Hf", 0.9461, 0.6916, 0.7207], ["Hf", 0.2424, 0.7455, 0.3576], ["Be", 0.2813, 0.037, 0.8994], ["O", 0.1353, 0.4473, 0.4583], ["O", 0.5662, 0.5913, 0.5625], ["Hf", 0.5558, 0.091, 0.5678], ["O", 0.1535, 0.6692, 0.2073], ["Hf", 0.0047, 0.4194, 0.9485], ["Hf", 0.1614, 0.9927, 0.1974], ["Hf", 0.4365, 0.9507, 0.1067], ["Be", 0.0019, 0.9585, 0.6259], ["Be", 0.4873, 0.4761, 0.5543], ["O", 0.7333, 0.0644, 0.4856], ["O", 0.2275, 0.1182, 0.7787], ["O", 0.6564, 0.9431, 0.9327], ["O", 0.526, 0.4105, 0.4277], ["Be", 0.877, 0.1161, 0.4942], ["O", 0.7008, 0.3605, 0.6035], ["O", 0.8984, 0.182, 0.3702], ["Hf", 0.3386, 0.7416, 0.8135], ["Be", 0.1157, 0.001, 0.4643], ["O", 0.3058, 0.5648, 0.338], ["O", 0.9154, 0.7443, 0.3684], ["O", 0.8832, 0.5413, 0.8287], ["Be", 0.6998, 0.6323, 0.5134], ["Be", 0.1937, 0.7632, 0.101], ["O", 0.0566, 0.8467, 0.1155], ["Hf", 0.8207, 0.8753, 0.4479], ["O", 0.1689, 0.1317, 0.4074], ["O", 0.4167, 0.0478, 0.9567], ["Hf", 0.5119, 0.969, 0.8184], ["O", 0.5416, 0.6203, 0.2423], ["O", 0.0818, 0.2398, 0.9315], ["O", 0.6468, 0.5937, 0.9955], ["O", 0.7229, 0.2924, 0.2755], ["Hf", 0.805, 0.6541, 0.9555], ["Hf", 0.9632, 0.6955, 0.1921], ["O", 0.4032, 0.5018, 0.1], ["O", 0.018, 0.5367, 0.6363], ["O", 0.4415, 0.8148, 0.9657], ["O", 0.2892, 0.8446, 0.1721], ["O", 0.6696, 0.0047, 0.7101], ["O", 0.752, 0.5593, 0.3963], ["Hf", 0.6932, 0.1116, 0.3019], ["Be", 0.5232, 0.7485, 0.2833], ["O", 0.1586, 0.2818, 0.6329], ["O", 0.5053, 0.8004, 0.744], ["O", 0.1585, 0.4401, 0.0654], ["O", 0.3161, 0.336, 0.2793], ["O", 0.9612, 0.9975, 0.487], ["Hf", 0.1581, 0.4663, 0.2524], ["O", 0.9888, 0.7752, 0.8942], ["Be", 0.9853, 0.8737, 0.9941], ["Be", 0.1144, 0.7212, 0.8845], ["O", 0.9324, 0.3277, 0.7948], ["Hf", 0.2079, 0.5399, 0.6248], ["O", 0.3383, 0.678, 0.6288], ["Hf", 0.8553, 0.426, 0.6686], ["O", 0.1854, 0.0259, 0.0039], ["O", 0.4254, 0.7726, 0.3858], ["O", 0.9397, 0.2051, 0.5918], ["O", 0.7647, 0.934, 0.2898], ["Hf", 0.4979, 0.7615, 0.5657], ["O", 0.0505, 0.1254, 0.1469], ["O", 0.3313, 0.064, 0.2218], ["Hf", 0.9609, 0.5769, 0.4543], ["O", 0.9533, 0.5865, 0.0456], ["O", 0.8164, 0.7695, 0.101], ["O", 0.4786, 0.1309, 0.733], ["O", 0.5864, 0.0389, 0.1642], ["Hf", 0.3052, 0.4563, 0.9412], ["O", 0.3758, 0.3207, 0.8683], ["O", 0.1769, 0.4772, 0.8112], ["Be", 0.105, 0.1377, 0.0172], ["O", 0.8838, 0.9619, 0.974], ["O", 0.9075, 0.845, 0.6365], ["Hf", 0.4429, 0.4777, 0.2792], ["O", 0.4102, 0.5945, 0.8887], ["O", 0.7797, 0.7566, 0.8097], ["O", 0.9864, 0.5376, 0.2795], ["Hf", 0.7408, 0.9423, 0.0984], ["O", 0.4748, 0.9439, 0.5563], ["O", 0.8922, 0.3534, 0.0606], ["Hf", 0.8074, 0.9343, 0.8027], ["O", 0.9607, 0.0305, 0.7486]]}, "run_times": ["r²SCAN and HSE06 on the channel's crystal in our DFT code (8 atoms): 8 s on 16 vCPUs (Intel Xeon).", "melt, quench and vibrations of the glass with PET-MAD, 6 runs (108 atoms): 2,581 to 4,138 s each on 4 vCPUs (AMD EPYC).", "r²SCAN relaxation of the glass in our DFT code, 6 runs (108 atoms): 266 to 972 s each on 16 vCPUs (Intel Xeon).", "levels of the glass in our DFT code, once with HSE06 and twice with dielectric-dependent PBE0, 6 runs (108 atoms): 531 to 911 s each on 16 vCPUs (Intel Xeon).", "melt and quench of the insulator on the channel with PET-MAD, 10 runs (280 atoms): 1,259 to 2,090 s each on 16 vCPUs (AMD EPYC).", "r²SCAN relaxation of the stack in our DFT code, 10 runs (376 atoms): 280 to 562 s each on 16 vCPUs (Intel Xeon)."]}